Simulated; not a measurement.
{"material": "amorphous Hf₀.₆Sc₀.₄O₁.₈ on 4H-SiC", "family": "amorphous insulators on GaN and silicon carbide", "design": {"channel": "4H-SiC", "host": "Hf", "guest": "Sc", "share": 0.4, "nitrogen": 0}, "what": "one cell of amorphous Hf₀.₆Sc₀.₄O₁.₈", "formula": "Hf21Sc14O63", "method": "Quenched from the melt with the learned potential PET-MAD, which also gave the vibrations, and relaxed with its cell in r²SCAN (our DFT code). The gap with vibrations is from one snapshot, so its difference from the gap at rest is noisy. A gap is at Γ. It passes over one filled level for every 20 anions, and up to as many empty ones that are spread over fewer than ten atoms. The optical permittivity is from r²SCAN in VASP.", "check_against_measurements": {"summary": "Barriers for holes were compared with 18 photoemission values from three groups, mostly of simple oxides on GaN. A change of insulator within one group's values was 0.63 eV off, against 1.03 eV for predicting no change, but among the metal oxides alone it was hardly better than predicting no change. Barriers for electrons failed the same check (1.6 eV off, no better than no change), and oxynitrides, the interface's own dipole and the other properties are unchecked.", "properties": {"barrier for holes": {"bar": "missed, with an error in a change of 0.63 eV, where 0.5 was allowed and predicting no change gives 1.03", "least_change_taken_as_resolved": "0.65 eV"}}, "failed": {"barrier for electrons": "an error in a change of 1.63 eV, against a bar of 0.50 and 1.60 for predicting no change"}}, "known_limit": "Against 12 measured cases on GaN and SiC, ten of this method's conduction edges were within about 0.8 eV, as often high as low. MgO's was about 3 eV too low, and that of an oxide of Al and Ti 1.5 eV too high. So a change in the barrier for electrons between insulators was no better than predicting none.", "caveats": ["By our own rule, a cell is partly crystallised if its cations' strongest Bragg peak is over half a perfect crystal's. Glassy ones have 0.15 to 0.4 of it, and some lie between.", "The hybrid's gaps of these glasses can miss those of real films by about 2 eV either way. Silica's is 9.9 eV against a measured 8.9 (Afanas'ev and Stesmans, 2000), and MgO's barriers on GaN are 2.3 eV for holes and 0.1 for electrons, against a measured 1.2 and 2.8 (Supardan and colleagues, 2019)."], "quench_ps": 13.8, "partly_crystallised": false, "density_g_cm3": 6.975, "optical_permittivity_zz": 4.083, "gap_ev": {"r2scan": 4.497, "hse06": 5.663, "dielectric_dependent_pbe0": 6.38, "dielectric_dependent_pbe0_with_vibrations": 6.226}, "cations": {"Hf": {"anions_around": 6.095, "median_bond_angstrom": 2.095}, "Sc": {"anions_around": 6.0, "median_bond_angstrom": 2.131}}, "largest_force_left_ev_angstrom": 0.042, "structure_from_learned_potential": {"lattice_angstrom": [[10.885, 0.0, 0.0], [0.0, 10.885, 0.0], [0.0, 0.0, 10.885]], "sites_fractional": [["O", 0.9409, 0.0069, 0.3854], ["Sc", 0.9468, 0.4778, 0.0244], ["O", 0.7852, 0.1972, 0.4043], ["O", 0.1773, 0.5276, 0.3611], ["Hf", 0.6418, 0.7422, 0.0259], ["Sc", 0.6013, 0.4478, 0.2259], ["O", 0.9573, 0.6038, 0.1689], ["Sc", 0.7267, 0.3223, 0.918], ["O", 0.7542, 0.4697, 0.6197], ["O", 0.3019, 0.6172, 0.7692], ["Hf", 0.6084, 0.4495, 0.5117], ["O", 0.9472, 0.5917, 0.4309], ["O", 0.0815, 0.5751, 0.9401], ["O", 0.7596, 0.7285, 0.8872], ["O", 0.6141, 0.7007, 0.6569], ["Hf", 0.0879, 0.7159, 0.0891], ["Hf", 0.6979, 0.5809, 0.7852], ["Hf", 0.6141, 0.1586, 0.4784], ["O", 0.6524, 0.0499, 0.6277], ["Hf", 0.7505, 0.0554, 0.7882], ["O", 0.5913, 0.3255, 0.374], ["O", 0.1673, 0.7584, 0.2647], ["Sc", 0.1113, 0.6803, 0.4648], ["Hf", 0.9619, 0.1843, 0.4501], ["O", 0.9744, 0.8079, 0.9755], ["O", 0.2662, 0.6185, 0.1071], ["O", 0.5451, 0.6253, 0.8962], ["O", 0.3738, 0.8483, 0.7483], ["O", 0.9036, 0.286, 0.0443], ["Sc", 0.6763, 0.8578, 0.5588], ["O", 0.6402, 0.5637, 0.372], ["O", 0.9957, 0.2545, 0.2706], ["Hf", 0.2907, 0.1744, 0.3469], ["O", 0.5545, 0.2829, 0.6056], ["O", 0.4684, 0.8017, 0.0144], ["O", 0.6003, 0.414, 0.8139], ["O", 0.2986, 0.3672, 0.702], ["O", 0.8913, 0.6389, 0.7107], ["O", 0.1729, 0.0789, 0.742], ["Sc", 0.0873, 0.9878, 0.6081], ["Hf", 0.181, 0.4578, 0.8181], ["Hf", 0.086, 0.2297, 0.0944], ["Hf", 0.9425, 0.4902, 0.6104], ["O", 0.8203, 0.2241, 0.7968], ["O", 0.0902, 0.8503, 0.7356], ["O", 0.6504, 0.2803, 0.1038], ["Sc", 0.357, 0.9235, 0.0986], ["O", 0.7789, 0.0688, 0.16], ["Hf", 0.7979, 0.926, 0.3011], ["Sc", 0.9116, 0.9682, 0.0438], ["O", 0.0658, 0.0506, 0.1216], ["O", 0.8088, 0.4846, 0.9071], ["O", 0.5943, 0.1712, 0.8801], ["O", 0.6659, 0.5895, 0.127], ["O", 0.0997, 0.4189, 0.1416], ["O", 0.1431, 0.1052, 0.4338], ["O", 0.02, 0.3831, 0.7409], ["Sc", 0.7841, 0.6434, 0.2816], ["Hf", 0.1026, 0.9391, 0.3061], ["O", 0.2277, 0.8105, 0.9825], ["O", 0.8205, 0.435, 0.2548], ["O", 0.5056, 0.0186, 0.1696], ["Hf", 0.2817, 0.4686, 0.5417], ["O", 0.2826, 0.9892, 0.2705], ["O", 0.3357, 0.0337, 0.9595], ["O", 0.7786, 0.7852, 0.4177], ["O", 0.2615, 0.2435, 0.176], ["Hf", 0.6168, 0.0949, 0.0559], ["Sc", 0.4688, 0.9346, 0.3515], ["O", 0.9633, 0.1243, 0.6224], ["O", 0.7058, 0.9665, 0.9535], ["O", 0.4435, 0.1095, 0.4218], ["O", 0.9961, 0.3645, 0.4789], ["O", 0.49, 0.8446, 0.5129], ["Sc", 0.4764, 0.2996, 0.7671], ["O", 0.4568, 0.5226, 0.5804], ["Hf", 0.3286, 0.648, 0.2866], ["O", 0.6477, 0.9862, 0.3924], ["Sc", 0.8096, 0.2552, 0.2133], ["O", 0.9661, 0.8575, 0.205], ["O", 0.4322, 0.7862, 0.2535], ["O", 0.298, 0.3275, 0.4373], ["O", 0.3315, 0.4571, 0.9451], ["O", 0.8129, 0.8973, 0.6944], ["Hf", 0.0074, 0.4537, 0.3076], ["Hf", 0.9242, 0.7951, 0.797], ["Sc", 0.0131, 0.1959, 0.7927], ["Hf", 0.2464, 0.9361, 0.837], ["O", 0.4199, 0.4899, 0.2327], ["Hf", 0.3659, 0.6551, 0.9362], ["O", 0.1162, 0.8608, 0.4756], ["O", 0.1259, 0.5529, 0.6129], ["O", 0.3088, 0.6662, 0.4832], ["O", 0.1317, 0.2904, 0.9245], ["Hf", 0.4282, 0.7181, 0.6306], ["O", 0.9316, 0.031, 0.8707], ["Sc", 0.2875, 0.4255, 0.1178], ["O", 0.7352, 0.8082, 0.1733]]}, "structure_after_r2scan": {"lattice_angstrom": [[10.712, 0.083, 0.142], [0.083, 11.2, 0.277], [0.142, 0.277, 10.695]], "sites_fractional": [["O", 0.9331, 0.0054, 0.393], ["Sc", 0.9244, 0.4846, 0.0396], ["O", 0.7835, 0.1954, 0.4055], ["O", 0.1793, 0.5253, 0.3496], ["Hf", 0.6433, 0.74, 0.03], ["Sc", 0.6111, 0.4458, 0.2285], ["O", 0.9587, 0.6097, 0.178], ["Sc", 0.7151, 0.325, 0.9088], ["O", 0.7511, 0.4632, 0.6233], ["O", 0.2994, 0.6123, 0.7602], ["Hf", 0.6058, 0.4324, 0.5212], ["O", 0.9406, 0.5819, 0.4262], ["O", 0.0505, 0.5979, 0.9236], ["O", 0.7594, 0.7297, 0.8824], ["O", 0.6063, 0.6969, 0.6534], ["Hf", 0.0814, 0.7284, 0.0978], ["Hf", 0.6935, 0.5822, 0.7837], ["Hf", 0.611, 0.1533, 0.4831], ["O", 0.669, 0.0344, 0.6313], ["Hf", 0.798, 0.0553, 0.7663], ["O", 0.5892, 0.3215, 0.3781], ["O", 0.1692, 0.7646, 0.2684], ["Sc", 0.1041, 0.6779, 0.4531], ["Hf", 0.9614, 0.179, 0.4518], ["O", 0.9653, 0.8205, 0.9821], ["O", 0.2605, 0.6269, 0.1033], ["O", 0.5438, 0.6232, 0.9092], ["O", 0.3818, 0.8172, 0.7692], ["O", 0.9122, 0.2911, 0.042], ["Sc", 0.6665, 0.8571, 0.5603], ["O", 0.6506, 0.5481, 0.3778], ["O", 0.0039, 0.2566, 0.2736], ["Hf", 0.2865, 0.1736, 0.349], ["O", 0.5505, 0.2679, 0.6151], ["O", 0.4694, 0.8048, 0.0125], ["O", 0.588, 0.4248, 0.8008], ["O", 0.287, 0.3711, 0.7004], ["O", 0.8815, 0.6285, 0.7033], ["O", 0.1744, 0.0628, 0.7141], ["Sc", 0.0502, 0.9571, 0.6215], ["Hf", 0.1778, 0.4667, 0.8184], ["Hf", 0.093, 0.2348, 0.0883], ["Hf", 0.9375, 0.4822, 0.6101], ["O", 0.8085, 0.226, 0.7958], ["O", 0.1074, 0.8312, 0.7503], ["O", 0.6569, 0.2809, 0.1076], ["Sc", 0.3574, 0.9285, 0.0923], ["O", 0.785, 0.0704, 0.1614], ["Hf", 0.7973, 0.9239, 0.2996], ["Sc", 0.9202, 0.9836, 0.0406], ["O", 0.0706, 0.0602, 0.1357], ["O", 0.7947, 0.4839, 0.9127], ["O", 0.5573, 0.2024, 0.9029], ["O", 0.6799, 0.5936, 0.1337], ["O", 0.0947, 0.423, 0.1283], ["O", 0.1373, 0.0962, 0.4324], ["O", 0.0182, 0.3852, 0.7486], ["Sc", 0.7855, 0.6466, 0.2918], ["Hf", 0.1026, 0.9442, 0.3112], ["O", 0.223, 0.8214, 0.9866], ["O", 0.8298, 0.4288, 0.2367], ["O", 0.5091, 0.0169, 0.1596], ["Hf", 0.2761, 0.4642, 0.5312], ["O", 0.2863, 0.9916, 0.2722], ["O", 0.331, 0.0326, 0.9456], ["O", 0.774, 0.7837, 0.4234], ["O", 0.2661, 0.2543, 0.1773], ["Hf", 0.6228, 0.1036, 0.05], ["Sc", 0.4664, 0.9385, 0.3478], ["O", 0.9477, 0.1204, 0.632], ["O", 0.7292, 0.9964, 0.939], ["O", 0.4427, 0.1087, 0.4204], ["O", 0.9911, 0.3558, 0.4836], ["O", 0.4794, 0.8479, 0.5171], ["Sc", 0.4623, 0.3069, 0.7787], ["O", 0.4518, 0.5172, 0.5703], ["Hf", 0.3343, 0.6544, 0.2786], ["O", 0.6463, 0.9855, 0.3963], ["Sc", 0.816, 0.2496, 0.2089], ["O", 0.9684, 0.8627, 0.2097], ["O", 0.4375, 0.791, 0.2549], ["O", 0.2831, 0.3183, 0.4413], ["O", 0.3198, 0.4684, 0.9466], ["O", 0.8755, 0.8936, 0.7], ["Hf", 0.0092, 0.4473, 0.3075], ["Hf", 0.9467, 0.7519, 0.8128], ["Sc", 0.048, 0.1993, 0.7816], ["Hf", 0.2514, 0.9333, 0.8263], ["O", 0.4276, 0.5001, 0.2299], ["Hf", 0.3644, 0.6711, 0.9267], ["O", 0.101, 0.8499, 0.4824], ["O", 0.1212, 0.5509, 0.6056], ["O", 0.3042, 0.6628, 0.4734], ["O", 0.1526, 0.2846, 0.9154], ["Hf", 0.4198, 0.7056, 0.6241], ["O", 0.9718, 0.0629, 0.8811], ["Sc", 0.286, 0.4365, 0.1259], ["O", 0.7322, 0.8128, 0.1731]]}, "run_times": ["r²SCAN and HSE06 on the channel's crystal in our DFT code (8 atoms): 8 s on 16 vCPUs (Intel Xeon).", "melt, quench and vibrations of the glass with PET-MAD, 6 runs (98 atoms): 1,134 to 1,281 s each on 4 vCPUs (Intel Xeon).", "r²SCAN relaxation of the glass in our DFT code, 6 runs (98 atoms): 154 to 332 s each on 16 vCPUs (AMD EPYC, Intel Xeon).", "levels of the glass in our DFT code, once with HSE06 and twice with dielectric-dependent PBE0, 6 runs (98 atoms): 350 to 711 s each on 16 vCPUs (AMD EPYC, Intel Xeon).", "melt and quench of the insulator on the channel with PET-MAD, 10 runs (278 atoms): 705 to 1,762 s each on 16 vCPUs (AMD EPYC, Intel Xeon).", "r²SCAN relaxation of the stack in our DFT code, 10 runs (374 atoms): 239 to 683 s each on 16 vCPUs (Intel Xeon)."]}